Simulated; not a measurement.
{"formula": "Y3ONS2", "space_group": "C2/m", "property": "point defect", "of": {"defect": "S on N's site"}, "method": {"name": "HSE06 supercell at one k-point, with the atoms held where r²SCAN left them after a search in PBEsol, and corrected for its size", "program": "VASP 6.6.1, with our DFT code for the band gap and the permittivities, and pydefect 0.10.1 for the correction"}, "notes": ["Charges from +1 to −1 were calculated, in a supercell of 56 atoms whose images lie 9.5 Å apart. There, at one mean-value k-point, away from Γ, VASP relaxed ten defect structures with PBEsol, and then, with r²SCAN, the best at each charge that the defect held. A relaxation stops, often at its first step in the second functional, once it is predicted to gain under 4 meV more in the first or 8 meV in the second, and that gain is counted. One that runs out of steps may have up to 50 meV left. The size correction (after Kumagai and Oba) uses a static permittivity of 12.4 to 14.9 by axis.", "Only the nearest neighbours are listed, so longer bonds may be left out.", "The remaining notes are on the crystal's structure and ground state.", "The gap in r²SCAN is typically 20 to 30% too narrow, by our tests."], "caution": "Some of these results are doubtful; see the notes after them.", "structure": {"cell": {"a": 15.134, "b": 3.825, "c": 9.522, "beta": 99.54}, "sites": [["Y", "4i", 0.0524, 0, 0.2625], ["Y", "4i", 0.1967, 0, 0.672], ["Y", "4i", 0.3895, 0, 0.0555], ["O", "4i", 0.4599, 0, 0.8613], ["N", "4i", 0.0951, 0, 0.8055], ["S", "4i", 0.2152, 0, 0.1519], ["S", "4i", 0.3648, 0, 0.5302]], "relaxed_in": "r²SCAN", "starting_structure": "a calculated one, made by putting other elements into a structure from the Materials Project or the Crystallography Open Database and relaxing it with the learned potential PET-OMat"}, "values": {"host_band_gap_eV": 3.24, "stable_charges": [1, 0], "further_charges_may_be_stable": true, "transition_levels": [{"charges": "+1/0", "above_valence_band_eV": 3.16, "below_conduction_band_eV": 0.07, "kind": "shallow donor"}]}, "ground_state": {"method": "r²SCAN", "program": "our DFT code", "energy_above_hull_meV_per_atom": 7, "magnetic_order": "none"}, "notes_on_the_results": {"notes": ["VASP then ran HSE06 on two of the defect's structures and on the perfect cell, with the atoms held. Those are the states that were stable in r²SCAN or might become so, and the hybrid hasn't tested any other charge. The valence-band top is the perfect cell's highest level, moved by r²SCAN's step from its k-point to the true top, and the gap of 3.2 eV is HSE06's by our DFT code.", "As the Fermi level rises through the gap, the defect's charge goes from +1 to 0. (+1/0) is shallow: no deeper state of its electron was found, and a hydrogen-like model with a calculated band mass of 1.1 free-electron masses binds it by roughly 0.073 eV. No negative state was found to be stable in the gap.", "Counting from the valence-band top, the study from r²SCAN's energies, in the same gap, has (+1/0) shallow, about 0.073 eV from the conduction-band bottom by a hydrogen-like model.", "At a charge of +1, it has 4 Y at 2.52 to 2.67 Å and 2 O at 3.04 Å, where N had 4 Y at 2.15 to 2.32 Å and 2 O at 2.91 Å, and lies 0.3 Å off the site.", "In HSE06 some of the charge is in a band at a charge of 0, so that state is left out.", "At a charge of −1 the extra electrons spread widely from each of the search's usual starting structures that settled in PBEsol, whose conduction band lies too low. So four distorted starting structures were relaxed again at a k-point where that band lies 0.36 eV higher. None gave a settled structure with those electrons localised in the gap. A DX centre isn't ruled out.", "These further numbers aren't settled. A state at a charge of 0 isn't counted, since some of the charge is in a band. If it is counted, then by HSE06's own states, at +1 and 0, (+1/0) lies 0.19 eV below the conduction-band bottom. The energy of so spread an electron depends on the cell. At its one k-point, the perfect crystal's lowest empty level lies 0.18 eV above the conduction-band bottom, and the electron gains up to 0.12 eV by exchange with itself.", "A shallow level's depth isn't the hybrid's own, since the model takes its mass and permittivity from the study in r²SCAN. HSE06 often makes so wide a gap too narrow, by a few tenths of an eV or, in the widest, by over 2 eV, so levels may lie further from one edge or both than is given, and one just inside the true gap may be missed."], "on_the_method": {"known_error": "This sort of defect wasn't checked systematically, but donors' levels deeper than 0.1 eV were 0.3 eV from measured ones on average, and anion vacancies' 0.5 eV."}}, "run_times": {"this_property": ["Our DFT code, r²SCAN single point (14 atoms, 36 k-points): 8 s on 4 vCPUs (AMD EPYC).", "Our DFT code, HSE06 single point with band energies (14 atoms, 36 k-points, bands at 3 k-points): 80 s on 16 vCPUs (AMD EPYC).", "Our DFT code, r²SCAN single point with band energies (14 atoms, 81 k-points, bands at 4 k-points): 13 s on 4 vCPUs (AMD EPYC).", "Our DFT code, r²SCAN DFPT Γ-point phonons, permittivity and Born charges with their ground state (14 atoms, 60 k-points, further k-points of its own for the field's response): 60 s on 16 vCPUs (AMD EPYC).", "pydefect, finite-size charge corrections, 10 runs: 2 to 3 s each on 4 vCPUs, summing to 28 s.", "Its runs, timed or not, include those on the perfect crystal, and the semilocal search for the defect's structures."]}}